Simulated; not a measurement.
{"formula": "HfNbMnFe", "space_group": "P4mm", "property": "magnetic ground state among collinear orders", "method": {"name": "r²SCAN", "program": "dft", "known_error": "On metals of V to Ni other than oxides and halides in our tests, it told rightly whether a magnet has a net moment or is an antiferromagnet in 82 of 96, made strong magnets' net moments 14% too large on average, and gave moments to 13 of 22 that have no magnetic order. Its competing phases and elements may have used any of our builds. Put on one zero, their energies agreed within 0.13 meV per atom in nine of ten, but about one magnetic run in fifty ended in another state."}, "notes": ["The moments are spins alone, and a site's is that within a sphere whose radius is about 0.4 of its atom's shortest bond.", "The values with spin–orbit coupling rest on a further run, with no atom moved and the spins started along c. All the others leave it out.", "r²SCAN puts the magnetic metals Cr, Fe and Co too low in energy beside many of their compounds, so one that has been made can seem unstable, most of all where that element is among its competing phases.", "Plain r²SCAN's moments in the antiferromagnetic metals that we tested were about right where the measured ones are large, but 1 to 2 μB too high where those are about 2 μB or less. Plain r²SCAN also gives moments, small or large, to many metals that have no magnetic order."], "caution": "Some of these results are doubtful; see the notes after them.", "values": {"magnetic_order": "antiferromagnetic", "kind_of_order_is_decided_in_this_method": true, "net_moment_μB_per_formula_unit": 0.0, "site_moments_μB": {"Hf": [0.15, -0.15], "Nb": [0.19, -0.19], "Mn": [0.07, -0.07], "Fe": [1.23, -1.23]}, "with_spin_orbit": {"sizes_of_spin_moments_μB": {"Nb": 0.19, "Fe": 1.2}}, "without_it_on_the_same_k_points": {"sizes_of_spin_moments_μB": {"Nb": 0.19, "Fe": 1.21}}, "list_of_orders": [{"order": "the ground state's order (spins opposed in none of the Fe–Fe pairs at 3.10 Å and 1/3 at 6.19 Å)", "energy_meV_per_magnetic_atom": -6.3}, {"order": "parallel spins on Fe", "energy_meV_per_magnetic_atom": 0}, {"order": "spins opposed in half of the Fe–Fe pairs at 3.10 Å and 1/3 at 6.19 Å", "energy_meV_per_magnetic_atom": 13.3}, {"order": "spins opposed in half of the Fe–Fe pairs at 3.10 Å and none at 6.19 Å", "energy_meV_per_magnetic_atom": 14.0}, {"order": "spins opposed in all of the Fe–Fe pairs at 3.10 Å and 1/3 at 6.19 Å (0.5 μB on Fe)", "energy_meV_per_magnetic_atom": 56}]}, "structure": {"cell": {"a": 3.101, "c": 6.18}, "sites": [["Hf", "1a", 0, 0, 0], ["Nb", "1a", 0, 0, 0.4971], ["Mn", "1b", 0.5, 0.5, 0.2625], ["Fe", "1b", 0.5, 0.5, 0.7392]], "relaxed_in": "r²SCAN", "starting_structure": "a calculated one from the Alexandria database"}, "ground_state": {"method": "r²SCAN", "program": "dft", "energy_above_hull_meV_per_atom": 144}, "notes_on_the_results": {"notes": ["By their coarse meshes of k-points, the list's energies can be several meV off.", "Spins are parallel out to 4.39 Å, and opposed in all of the Fe–Fe pairs at 6.18 Å and in none at 6.20 Å. The spins form alternating (001) layers, 6.2 Å apart.", "This is the lowest state found from 18 collinear starts. The list's distances and energies, per Fe, are from rougher runs with fewer k-points, on the structure relaxed from parallel spins. With the two compared states relaxed and with the full k-points, this state lies 6.6 meV per Fe below parallel spins. The list leaves out further states, from +60 up."]}}